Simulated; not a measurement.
{"formula": "AgAs3O8", "space_group": "C2/m", "property": "large polarons", "method": {"name": "r²SCAN, by Fröhlich's model and Feynman's solution of it, from the band masses, the Born charges and the vibrations at Γ", "program": "dft", "known_error": "In our tests on six simple semiconductors and halides, the electrons' coupling lay within 20% of the value that follows from measurements in five (listed by Devreese, arXiv:cond-mat/0004497) and was half of it in CuCl (whose measured phonon we took from memory), and holes, edges of d or f bands and compounds of Pb, Bi or Po weren't tested."}, "notes": ["Spin–orbit coupling is left out. Where an edge is made of the levels of As, other than s levels, it can change that carrier's mass severalfold, and the other values change with the mass.", "Masses are in electron masses, at the polar phonons' energy from each band edge, and α is the Fröhlich coupling. The model leaves out short-range forces, which can trap a carrier whatever its α.", "Here k is in the reciprocal vectors of the cell that is given.", "The remaining notes are on the crystal's structure and ground state.", "r²SCAN puts Cu's and Ag's filled d levels too high, so such a compound's gap is typically 0.8 to 1.5 eV too narrow, and can close."], "caution": "Some of these results are doubtful; see the notes after them.", "structure": {"cell": {"a": 7.931, "b": 5.252, "c": 7.601, "beta": 88.77}, "sites": [["Ag", "2a", 0, 0, 0], ["As", "2c", 0, 0, 0.5], ["As", "4i", 0.3499, 0, 0.7033], ["O", "4i", 0.2261, 0, 0.5208], ["O", "4i", 0.2708, 0, 0.9022], ["O", "8j", 0.0173, 0.2414, 0.3249]], "relaxed_in": "r²SCAN", "starting_structure": "a calculated one from the Open Quantum Materials Database"}, "values": {"electron_frohlich_coupling": null, "electron_polaron_binding_meV": null, "electron_polaron_mass_m_e": null, "hole_frohlich_coupling": null, "hole_polaron_binding_meV": null, "hole_polaron_mass_m_e": null, "mean_longitudinal_polar_phonon_meV": null}, "ground_state": {"method": "r²SCAN", "program": "dft", "energy_above_hull_meV_per_atom": 39, "magnetic_order": "none"}, "notes_on_the_results": {"notes": ["A polar vibration is so soft that the coupling depends on small errors in the forces. The lowest polar one lies at 30 cm⁻¹, and its kinetic energy is 76% Ag, 14% As and 10% O. Adding (2.5 meV)² to the square of each vibration's energy changes the coupling by more than our limit of 8%.", "ε∞ is 3.64 and ε₀ is 10.3, and 1/ε∞ − 1/ε₀, as a mean over directions, is 0.173. The longitudinal polar modes that screen most lie between 9 and 111 meV. One mean stands for them only roughly. Of all this, only ε∞ counts as a value.", "Electrons, at Γ: the conductivity mass is 0.44, and α uses ⟨√m⟩² = 0.45. Summed over the polar modes, α is 2.31, and with a mean phonon of 43 meV the length √(ħ/2mω) is 14.0 Å. The polaron is bound by 103 meV, and its mass is 0.72. None of these numbers for the electrons counts as a value, since they rest on that soft vibration.", "Holes, at the zone-boundary point k = (0, 0, 0.5): their bands are flat in some direction, so they have no mass, and the model doesn't apply.", "With so narrow a calculated gap, ε∞ and a light band's mass can be far off, and the polarons' values with them."]}, "run_times": {"this_property": ["r²SCAN DFPT Γ-point phonons, permittivity and Born charges with their ground state (12 atoms, 128 k-points, further k-points of its own for the field's response): 76 s on 16 vCPUs (AMD EPYC).", "r²SCAN single point with band energies, 2 runs (12 atoms, 64 k-points, bands at 105 k-points): 7 to 9 s each on 16 vCPUs (AMD EPYC).", "Together these used 25 vCPU-minutes."]}}